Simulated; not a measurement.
{"formula": "RhAsS4", "space_group": "C2/m", "property": "Seebeck coefficient against doping and temperature", "of": {"carriers": "holes"}, "method": {"name": "Boltzmann equation at a constant relaxation time, on r²SCAN's bands with spin–orbit coupling and without rVV10", "program": "The DFT code and BoltzTraP2 26.3.1", "known_error": "In our tests on 18 doped crystals with gaps under 1 eV in r²SCAN, it missed 76 measured coefficients by 24 μV/K in the median, and nine in ten by under 100."}, "notes": ["BoltzTraP2 interpolated the bands from 478 k-points that symmetry leaves distinct, and misses further points near the edges by about 1 meV.", "Each mass is that of one parabolic band with as many holes and the same conductivity or Seebeck coefficient. Those are of the holes alone, and count the undoped crystal's own among them.", "The values without an axis are for grains of all orientations side by side. In so low a symmetry the axes are the conductivity's principal ones, which are found anew at each doping and temperature.", "While one sign of carrier conducts, the coefficient depends on how the relaxation time changes with energy, and not on its length. The second set of values has scattering in proportion to the density of states, which in doped crystals missed measurements by more, nearly always falling short, and sometimes had the wrong sign.", "Doping only moves the Fermi level in the static crystal's bands, which is crude at 10²¹ per cm³. Phonon drag and polarons are left out, and whether the crystal can be so doped or so heated isn't calculated."], "caution": "Some of these results are doubtful; see the notes after them.", "values": {"net_doping_per_cm3": [1e+18, 1e+19, 1e+20, 1e+21], "seebeck_coefficient_microvolt_per_K": {"300 K": [713, 515, 319, 140], "600 K": [784, 591, 393, 198], "900 K": [147, 569, 428, 231]}, "seebeck_coefficient_with_scattering_by_density_of_states_microvolt_per_K": {"300 K": [637, 439, 249, 97], "600 K": [665, 547, 351, 170], "900 K": [-426, 191, 396, 211]}, "seebeck_coefficient_by_axis_microvolt_per_K": {"best conducting": {"300 K": [729, 531, 335, 156], "600 K": [799, 606, 408, 211], "900 K": [157, 577, 435, 236]}, "second": {"300 K": [690, 492, 296, 112], "600 K": [756, 560, 362, 167], "900 K": [73, 571, 404, 209]}, "third": {"300 K": [703, 505, 309, 129], "600 K": [770, 584, 387, 194], "900 K": [198, 523, 434, 240]}}, "conductivity_over_relaxation_time_1e18_per_ohm_m_s": {"300 K": [0.019, 0.19, 1.9, 19], "600 K": [0.017, 0.17, 1.7, 17], "900 K": [0.064, 0.17, 1.5, 15]}, "conductivity_over_relaxation_time_by_axis_1e18_per_ohm_m_s": {"best conducting": {"300 K": [0.031, 0.31, 3.1, 33], "600 K": [0.032, 0.32, 3.2, 32], "900 K": [0.12, 0.32, 3.0, 29]}, "second": {"300 K": [0.019, 0.19, 1.8, 16], "600 K": [0.013, 0.13, 1.3, 12], "900 K": [0.037, 0.11, 1.0, 9.4]}, "third": {"300 K": [0.0077, 0.077, 0.77, 7.2], "600 K": [0.0065, 0.065, 0.64, 6.0], "900 K": [0.031, 0.064, 0.57, 5.5]}}, "undoped_seebeck_coefficient_microvolt_per_K": {"600 K": -193, "900 K": -18}, "undoped_seebeck_coefficient_with_scattering_by_density_of_states_microvolt_per_K": {"600 K": -733, "900 K": -456}, "undoped_seebeck_coefficient_by_axis_microvolt_per_K": {"best conducting": {"600 K": -190, "900 K": -10}, "second": {"600 K": -467, "900 K": -194}, "third": {"600 K": 237, "900 K": 186}}, "undoped_conductivity_over_relaxation_time_1e18_per_ohm_m_s": {"600 K": 0.0019, "900 K": 0.064}, "undoped_conductivity_over_relaxation_time_by_axis_1e18_per_ohm_m_s": {"best conducting": {"600 K": 0.0035, "900 K": 0.12}, "second": {"600 K": 0.0014, "900 K": 0.039}, "third": {"600 K": 0.00084, "900 K": 0.029}}, "undoped_carriers_of_each_sign_per_cm3": {"600 K": 3.9e+16, "900 K": 1.9e+18}, "fermi_level_below_the_valence_band_top_eV": {"300 K": [-0.14, -0.08, -0.02, 0.06], "600 K": [-0.35, -0.23, -0.11, 0.03], "900 K": [-0.5, -0.39, -0.21, -0.02]}, "conductivity_mass_in_electron_masses": {"300 K": [1.5, 1.5, 1.5, 1.5], "600 K": [1.6, 1.6, 1.6, 1.7], "900 K": [1.8, 1.8, 1.8, 1.9]}, "seebeck_mass_in_electron_masses": {"300 K": [5.5, 5.5, 5.5, 5.5], "600 K": [5.0, 5.0, 4.9, 4.7], "900 K": [4.3, 4.3, 4.3, 4.2]}, "highest_power_factor_over_relaxation_time_1e10_W_per_m_K2_s": {"300 K": 37, "600 K": 65, "900 K": 79}, "doping_at_that_power_factor_per_cm3": {"300 K": 9e+20, "600 K": 1e+21, "900 K": 1e+21}, "seebeck_coefficient_at_that_power_factor_microvolt_per_K": {"300 K": 148, "600 K": 198, "900 K": 231}, "gap_of_these_bands_eV": 0.91}, "structure": {"cell": {"a": 11.472, "b": 3.446, "c": 5.951, "beta": 101.15}, "sites": [["Rh", "2a", 0, 0, 0], ["As", "2d", 0, 0.5, 0.5], ["S", "4i", 0.1193, 0, 0.3686], ["S", "4i", 0.3878, 0, 0.1262]], "relaxed_in": "r²SCAN+rVV10", "starting_structure": "a calculated one from the Alexandria database"}, "ground_state": {"method": "r²SCAN+rVV10", "program": "dft", "energy_above_hull_meV_per_atom": 28, "magnetic_order": "none"}, "notes_on_the_results": {"notes": ["The undoped crystal's own electrons and holes change the coefficient by 10 μV/K or more up to 10¹⁹ per cm³ at 900 K, and the second set's often at heavier doping and lower temperature too. Those values hang on the gap, and on giving electrons and holes the same relaxation time. r²SCAN usually makes a gap too narrow. HSE06 gives these bands a gap of 1.41 eV.", "The bands have a gap of 0.91 eV, against a gap of 0.91 eV without spin–orbit coupling.", "Within 0.3 eV of their top, the valence bands have maxima at a point near k = (0, 0.13, 0) (2 valleys), at the zone-boundary point k = (1, 0, 0) (one valley, 0.05 eV lower), at Γ (one valley, 0.27 eV lower) and at a point near k = (0.09, 0.19, −0.23) (4 valleys, 0.27 eV lower). Here k is in the reciprocal axes of the conventional cell. Valleys with a barrier of under 15 meV between them count as one.", "The undoped values hang on the gap, and the coefficient above all on the assumption that electrons and holes have the same relaxation time. At 600 K they hold only for a perfect crystal, since a real one's defects can outnumber so few carriers. At 300 K the gap is too wide for the sums to give them.", "The highest power factor is sought among the dopings of 10¹⁷ to 10²¹ per cm³ that give the coefficient the carriers' own sign, and leave the Fermi level within 0.5 eV of the gap. At 600 and 900 K it is still rising at one of those limits.", "The remaining notes are on the crystal's structure and ground state.", "At its size, the gap in r²SCAN+rVV10 is typically 20 to 40% too narrow, by our tests, and can be under half the real one."]}, "run_times": {"this_property": ["r²SCAN single point, 2 runs (6 atoms): 6 s (80 k-points) and 9 s (384 k-points) on 4 vCPUs (AMD EPYC).", "r²SCAN single point with band energies (6 atoms, 216 k-points, bands at 283 k-points): 11 s on 16 vCPUs (AMD EPYC).", "r²SCAN single point with band energies (6 atoms, 216 k-points, bands at 18 k-points): 10 s on 4 vCPUs (AMD EPYC).", "r²SCAN+SOC single point with band energies, 3 runs (6 atoms, 160 k-points): from 9 s (bands at 104 k-points) to 23 s (bands at 302 k-points) on 16 vCPUs (Intel Xeon), summing to 51 s.", "BoltzTraP2, band interpolation and Boltzmann transport (6 atoms, 7 bands, 478 irreducible k-points): 12 s on 4 vCPUs (AMD EPYC).", "BoltzTraP2, band interpolation and search for valleys (6 atoms, 7 bands, 478 irreducible k-points): 7 s on 4 vCPUs (AMD EPYC).", "Together these used 19 vCPU-minutes."]}}